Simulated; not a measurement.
{"formula": "Cu3NbSe4", "space_group": "P-43m", "property": "orbital make-up of the electronic states", "method": {"name": "r²SCAN, with Löwdin's projections of the states", "program": "our DFT code", "known_error": "In our tests on 61 crystals, our DFT code and VASP agreed within 0.05 eV on a centre and 1 point on a share nine times in ten, but another choice of orbitals often changes a share by 10 to 60% of itself, and typically moves a centre by 0.1 eV, or by 0.3 for an early metal's d and 0.7 for a metal's p."}, "notes": ["Our DFT code projects the states on free atoms' orbitals, made orthogonal by Löwdin's method, and our own script averages over energy, so counts and shares are approximate.", "A shell's centre is the mean energy of the middle 80% of its filled states, over all its element's atoms, and its marks are the means around their 10% and 90% points. Its count includes its share of the bonds, so a formally empty shell has one too.", "Energies are from the valence-band top, and states are counted down to −12 eV, or −17 for Nb 4d and Se 4p. A shell may have gaps between its marks, so its centre is a mean and needn't be a level. Weight in a distant band can pull a mark far out, and the centre too.", "The shares of the highest filled and the lowest empty state are means over any states that are degenerate with them. Those within 0.3 eV can differ, since a flatter band nearby can outweigh that state.", "The rest of the states lies in shells that aren't named, such as most elements' outer s, or in no orbital, as between the atoms. Most metals' empty p shells aren't projected on, so their neighbours' counts and shares take in part of that weight.", "These states are calculated without spin–orbit coupling, which would split Se 4p.", "The remaining notes are on the crystal's structure and ground state.", "r²SCAN puts Cu's and Ag's filled d levels too high, so such a compound's gap is typically 0.6 to 1.1 eV too narrow, and can close."], "structure": {"cell": {"a": 5.663}, "sites": [["Cu", "3c", 0, 0.5, 0.5], ["Nb", "1b", 0.5, 0.5, 0.5], ["Se", "4e", 0.2505, 0.2505, 0.2505]], "relaxed_in": "r²SCAN", "starting_structure": "a calculated one from the Materials Project"}, "values": {"filled_shells": {"Cu 3d": {"electrons_per_atom": 9.7, "centre_eV": -2.18, "lower_mark_eV": -3.7, "upper_mark_eV": -1.0}, "Nb 4d": {"electrons_per_atom": 4.2, "centre_eV": -3.13, "lower_mark_eV": null, "upper_mark_eV": -1.1}, "Se 4p": {"electrons_per_atom": 4.6, "centre_eV": -3.22, "lower_mark_eV": -5.0, "upper_mark_eV": -0.7}}, "shares_within_0.3_eV_of_the_valence_band_top_percent": {"Se 4p": 58, "Cu 3d": 39, "Nb 4d": 1, "the rest": 3}, "shares_within_0.3_eV_of_the_conduction_band_bottom_percent": {"Nb 4d": 50, "Se 4p": 28, "Cu 3d": 10, "the rest": 12}, "shares_of_the_highest_filled_state_percent": {"Se 4p": 60, "Cu 3d": 38, "the rest": 2}, "shares_of_the_lowest_empty_state_percent": {"Nb 4d": 51, "Se 4p": 26, "Cu 3d": 11, "the rest": 12}}, "ground_state": {"method": "r²SCAN", "program": "our DFT code", "energy_above_hull_meV_per_atom": 0, "magnetic_order": "none"}, "notes_on_the_results": {"notes": ["Part of Nb 4d lies far down, among the s bands, which pull its lower mark down to −7.9 eV, so that isn't given as a value."]}, "run_times": {"this_property": ["Our DFT code, r²SCAN single point with density of states (8 atoms, 5×5×5 k-mesh, 10×10×10 k-mesh for the density of states): 18 s on 4 vCPUs (AMD EPYC)."]}}